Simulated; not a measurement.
{"formula": "C11H17ClO2", "space_group": "P-1", "property": "electric field gradients and quadrupole couplings", "method": {"name": "r²SCAN+rVV10", "program": "dft", "known_error": "In our tests on 74 crystals, 83 quadrupole couplings of various elements lay typically 10% from the measured ones, and within 25% four times in five, though small ones can be far off."}, "notes": ["The gradients are for atoms at rest. Vzz is the tensor's principal value of largest size. A coupling is the size of eQVzz/h, for the isotope's tabulated quadrupole moment Q (Stone, IAEA, INDC(NDS)-0833, 2021). A site's number counts its element's sites in the structure's order.", "Our tests had no ²H. Where water or a CH₃, NH₃ or NH₄ group turns, a measured coupling is an average, and can be far smaller.", "The remaining notes are on the crystal's structure and ground state.", "In a crystal of molecules, the gap in r²SCAN+rVV10 was typically 35 to 45% narrower than by G₀W₀ in our tests."], "caution": "Some of these results are doubtful; see the notes after them.", "structure": {"cell": {"a": 5.982, "b": 6.762, "c": 13.295, "alpha": 77.88, "beta": 80.29, "gamma": 85.09}, "sites": [["C", "2i", 0.1176, 0.3066, 0.2051], ["C", "2i", 0.0467, 0.2783, 0.8347], ["C", "2i", 0.1589, 0.18, 0.6239], ["C", "2i", 0.0966, 0.3944, 0.6428], ["C", "2i", 0.1264, 0.658, 0.1009], ["C", "2i", 0.2122, 0.4441, 0.1026], ["C", "2i", 0.1763, 0.4193, 0.7451], ["C", "2i", 0.1322, 0.6385, 0.7605], ["C", "2i", 0.4138, 0.1366, 0.61], ["C", "2i", 0.4334, 0.3656, 0.7353], ["C", "2i", 0.5018, 0.1582, 0.7084], ["H", "2i", 0.0589, 0.928, 0.4449], ["H", "2i", 0.1403, 0.1496, 0.1947], ["H", "2i", 0.0785, 0.0717, 0.6905], ["H", "2i", 0.0937, 0.1177, 0.8467], ["H", "2i", 0.0885, 0.5799, 0.3492], ["H", "2i", 0.2174, 0.3184, 0.2654], ["H", "2i", 0.1642, 0.3939, 0.0361], ["H", "2i", 0.0851, 0.6314, 0.5301], ["H", "2i", 0.2305, 0.6593, 0.8198], ["H", "2i", 0.199, 0.7387, 0.6878], ["H", "2i", 0.3977, 0.4346, 0.0905], ["H", "2i", 0.4533, 0.984, 0.5943], ["H", "2i", 0.4387, 0.0374, 0.7734], ["H", "2i", 0.313, 0.8634, 0.3017], ["H", "2i", 0.4922, 0.2447, 0.5426], ["H", "2i", 0.4833, 0.518, 0.3268], ["H", "2i", 0.4911, 0.375, 0.8078], ["O", "2i", 0.0714, 0.1546, 0.5327], ["O", "2i", 0.2011, 0.5324, 0.5558], ["Cl", "2i", 0.2735, 0.8371, 1.0025]], "relaxed_in": "r²SCAN+rVV10", "starting_structure": "a measured one from the Crystallography Open Database"}, "values": {"sites": {"C1": {"Vzz_1e21_V_per_m2": 0.6, "asymmetry": 0.74}, "C2": {"Vzz_1e21_V_per_m2": 2.08, "asymmetry": 0.33}, "C3": {"Vzz_1e21_V_per_m2": 4.26, "asymmetry": 0.01}, "C4": {"Vzz_1e21_V_per_m2": 3.1, "asymmetry": 0.14}, "C5": {"Vzz_1e21_V_per_m2": -3.75, "asymmetry": 0.85}, "C6": {"Vzz_1e21_V_per_m2": 0.89, "asymmetry": 0.51}, "C7": {"Vzz_1e21_V_per_m2": 0.43, "asymmetry": 0.89}, "C8": {"Vzz_1e21_V_per_m2": -0.63, "asymmetry": 0.43}, "C9": {"Vzz_1e21_V_per_m2": -0.8, "asymmetry": 0.45}, "C10": {"Vzz_1e21_V_per_m2": -0.61, "asymmetry": 0.77}, "C11": {"Vzz_1e21_V_per_m2": -0.3, "asymmetry": 0.77}, "H1": {"Vzz_1e21_V_per_m2": 4.13, "asymmetry": 0.13, "isotope": "2H", "quadrupole_coupling_size_MHz": 0.285, "highest_NQR_line_MHz": 0.223}, "H2": {"Vzz_1e21_V_per_m2": 2.76, "asymmetry": 0.02, "isotope": "2H", "quadrupole_coupling_size_MHz": 0.191, "highest_NQR_line_MHz": 0.144}, "H3": {"Vzz_1e21_V_per_m2": 2.65, "asymmetry": 0.09, "isotope": "2H", "quadrupole_coupling_size_MHz": 0.183, "highest_NQR_line_MHz": 0.141}, "H4": {"Vzz_1e21_V_per_m2": 2.87, "asymmetry": 0.07, "isotope": "2H", "quadrupole_coupling_size_MHz": 0.199, "highest_NQR_line_MHz": 0.152}, "H5": {"Vzz_1e21_V_per_m2": 2.6, "asymmetry": 0.05, "isotope": "2H", "quadrupole_coupling_size_MHz": 0.18, "highest_NQR_line_MHz": 0.137}, "H6": {"Vzz_1e21_V_per_m2": 2.72, "asymmetry": 0.02, "isotope": "2H", "quadrupole_coupling_size_MHz": 0.188, "highest_NQR_line_MHz": 0.142}, "H7": {"Vzz_1e21_V_per_m2": 2.65, "asymmetry": 0.03, "isotope": "2H", "quadrupole_coupling_size_MHz": 0.183, "highest_NQR_line_MHz": 0.139}, "H8": {"Vzz_1e21_V_per_m2": 3.53, "asymmetry": 0.16, "isotope": "2H", "quadrupole_coupling_size_MHz": 0.244, "highest_NQR_line_MHz": 0.192}, "H9": {"Vzz_1e21_V_per_m2": 2.69, "asymmetry": 0.03, "isotope": "2H", "quadrupole_coupling_size_MHz": 0.186, "highest_NQR_line_MHz": 0.141}, "H10": {"Vzz_1e21_V_per_m2": 2.75, "asymmetry": 0.03, "isotope": "2H", "quadrupole_coupling_size_MHz": 0.19, "highest_NQR_line_MHz": 0.144}, "H11": {"Vzz_1e21_V_per_m2": 2.73, "asymmetry": 0.03, "isotope": "2H", "quadrupole_coupling_size_MHz": 0.189, "highest_NQR_line_MHz": 0.143}, "H12": {"Vzz_1e21_V_per_m2": 2.74, "asymmetry": 0.02, "isotope": "2H", "quadrupole_coupling_size_MHz": 0.19, "highest_NQR_line_MHz": 0.143}, "H13": {"Vzz_1e21_V_per_m2": 2.71, "asymmetry": 0.01, "isotope": "2H", "quadrupole_coupling_size_MHz": 0.187, "highest_NQR_line_MHz": 0.141}, "H14": {"Vzz_1e21_V_per_m2": 2.81, "asymmetry": 0.02, "isotope": "2H", "quadrupole_coupling_size_MHz": 0.194, "highest_NQR_line_MHz": 0.147}, "H15": {"Vzz_1e21_V_per_m2": 2.62, "asymmetry": 0.02, "isotope": "2H", "quadrupole_coupling_size_MHz": 0.181, "highest_NQR_line_MHz": 0.137}, "H16": {"Vzz_1e21_V_per_m2": 2.67, "asymmetry": 0.03, "isotope": "2H", "quadrupole_coupling_size_MHz": 0.185, "highest_NQR_line_MHz": 0.14}, "H17": {"Vzz_1e21_V_per_m2": 2.77, "asymmetry": 0.03, "isotope": "2H", "quadrupole_coupling_size_MHz": 0.192, "highest_NQR_line_MHz": 0.145}, "O1": {"Vzz_1e21_V_per_m2": -16.2, "asymmetry": 0.88, "isotope": "17O", "quadrupole_coupling_size_MHz": 10.1, "highest_NQR_line_MHz": 2.71}, "O2": {"Vzz_1e21_V_per_m2": 16.0, "asymmetry": 0.95, "isotope": "17O", "quadrupole_coupling_size_MHz": 9.89, "highest_NQR_line_MHz": 2.63}, "Cl": {"Vzz_1e21_V_per_m2": 33.2, "asymmetry": 0.14, "Vzz_axis": "towards a neighbouring C", "isotope": "35Cl", "quadrupole_coupling_size_MHz": 65.5, "highest_NQR_line_MHz": 32.9}}}, "ground_state": {"method": "r²SCAN+rVV10", "program": "dft", "energy_above_hull_meV_per_atom": 142, "magnetic_order": "none"}, "notes_on_the_results": {"notes": ["By Löwdin's projections, Cl's p orbital along the axis of Vzz holds 1.30 electrons, and the two across it 1.94 each on average. These counts move charge from anions to cations, so they compare only between sites with like neighbours, and to about 0.03 electron. In our tests such counts followed large changes of a gradient, but not always those of about 10%.", "Where the asymmetry is near 1, Vzz's sign and axis say little.", "The remaining notes are on the crystal's structure and ground state.", "The crystal's relaxation moved far from the starting structure.", "Its cell's b ends 6% shorter than in the measured structure from which it began. The calculation leaves out thermal and zero-point expansion."]}, "run_times": {"this_property": ["r²SCAN+rVV10 single point with electric field gradients (62 atoms, 96 k-points): 22 s on 16 vCPUs (AMD EPYC).", "r²SCAN+rVV10 single point (62 atoms, 96 k-points): 30 s on 16 vCPUs (AMD EPYC).", "Together these used 14 vCPU-minutes."]}}